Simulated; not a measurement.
{"formula": "ScVSbO6", "space_group": "C2/c", "property": "band gap", "method": {"name": "HSE06, without phonons or spin–orbit coupling, but for the values that name the coupling", "program": "dft", "known_error": "In our tests on seven magnetic oxides of Ti or V, HSE06's gap was 0.9 to 2.2 eV wider than the measured one."}, "notes": ["The least direct gap is taken within one spin.", "HSE06's band edges were sought on its k-mesh, at points where the ground state's bands lie at or near their edges, and where its own levels pointed to a narrower gap. So a place that symmetry doesn't fix is usually taken from those bands, and is only rough.", "Excitations within a partly filled d shell can absorb light far below this gap.", "That is with the moments along c, and is only an estimate, since a magnet's band edges may be other states in the two methods.", "Coordinates of k are in the reciprocal axes of the conventional cell.", "The remaining notes are on the crystal's structure and ground state.", "r²SCAN+U can choose the wrong magnetic order, or give one to a crystal that really has none.", "A U can give moments to a compound with one d electron that really has none, as it does the metal SrVO₃, and VO₂, whose ions really pair.", "With a U, an order of the d orbitals can distort a crystal far more than it really does."], "caution": "The crystal's structure or ground state is in some doubt; see the notes after the results.", "values": {"band_gap_eV": 2.68, "gap_type": "indirect", "valence_top_at": "near k = (0.55, 0, −0.32)", "conduction_bottom_at": "zone-boundary point k = (0.5, 0.5, 0)", "least_direct_gap_eV": 2.75, "least_direct_gap_at": "near k = (0.53, 0, −0.22)", "band_gap_with_spin_orbit_eV": 2.68, "sizes_of_the_largest_moments_within_atomic_spheres_μB": {"V": 0.8}}, "structure": {"cell": {"a": 5.007, "b": 8.902, "c": 9.111, "beta": 90.72}, "sites": [["Sc", "4a", 0, 0, 0], ["V", "4e", 0, 0.3375, 0.25], ["Sb", "4e", 0, 0.664, 0.25], ["O", "8f", 0.1491, 0.4955, 0.1336], ["O", "8f", 0.1692, 0.1719, 0.1328], ["O", "8f", 0.184, 0.1754, 0.6352]], "relaxed_in": "r²SCAN+U (U = 1 eV on V)", "starting_structure": "a calculated one from the Alexandria database"}, "ground_state": {"method": "r²SCAN+U", "program": "dft", "energy_above_hull_meV_per_atom": 71, "band_gap_eV": 1.12, "band_gap_with_spin_orbit_eV": 1.12, "magnetic_order": "ferromagnetic", "kind_of_order_is_decided_in_this_method": false}, "notes_on_the_results": {"notes": ["Both edges belong to the majority spin.", "Spin–orbit coupling doesn't change the gap in r²SCAN+U on this structure, and so is taken not to change HSE06's.", "The remaining notes are on the crystal's structure and ground state.", "The crystal's relaxation began in space group P-31c with 18 atoms in the primitive cell, and didn't keep that symmetry.", "The magnetic order is undecided, since the lowest states are too close to rank with confidence.", "The gap depends on the order: in r²SCAN+U and on the same k-points, another state, with opposed spins and no net moment, has a gap that is 0.16 eV wider."]}, "run_times": {"this_property": ["HSE06 single point with band energies (18 atoms, 32 k-points, bands at 4 k-points, spin-polarised): 44 s on 16 vCPUs (AMD EPYC)."]}}